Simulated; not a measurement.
{"formula": "Hg2P3Cl", "space_group": "C2/c", "property": "point defect", "of": {"defect": "Cl vacancy"}, "method": {"name": "DD-RSH-CAM supercell at one k-point, with the atoms held where r²SCAN left them after a search in PBEsol, and corrected for its size", "program": "VASP 6.6.1, with our DFT code for the band gap and the permittivities, and pydefect 0.10.1 for the correction", "known_error": "Seven anion vacancies' levels were 0.2 eV from measured ones on average."}, "notes": ["Charges from +3 to −1 were calculated, in a supercell of 48 atoms whose images lie 10.2 Å apart. There, at one mean-value k-point, away from Γ, VASP relaxed 15 defect structures with PBEsol, and then, with r²SCAN, the best at each charge that the defect held. A relaxation stops, often at its first step in the second functional, once it is predicted to gain under 4 meV more in the first or 8 meV in the second, and that gain is counted. One that runs out of steps may have up to 50 meV left. The size correction (after Kumagai and Oba) uses a static permittivity of 17 to 22 by axis.", "VASP then ran DD-RSH-CAM on three of the defect's structures and on the perfect cell, with the atoms held. Those are the states that were stable in r²SCAN or might become so, and the hybrid hasn't tested any other charge. The valence-band top is the perfect cell's highest level, moved by r²SCAN's step from its k-point to the true top, and the gap of 1.8 eV is DD-RSH-CAM's by our DFT code. These values leave out spin–orbit coupling, which hardly changes the ground state's gap. DD-RSH-CAM's share of exact exchange falls from 100% at short range to 10% at long range, which is the inverse of the crystal's electronic permittivity, and is half way between at 0.4 Å.", "The remaining notes are on the crystal's structure and ground state.", "The gap in r²SCAN is typically 20 to 30% too narrow, by our tests."], "caution": "Some of these results are doubtful; see the notes after them.", "structure": {"cell": {"a": 7.902, "b": 8.888, "c": 7.697, "beta": 97.99}, "sites": [["Hg", "8f", 0.2238, 0.1352, 0.1673], ["P", "4e", 0, 0.306, 0.25], ["P", "8f", 0.117, 0.4426, 0.4736], ["Cl", "4e", 0, 0.8722, 0.25]], "relaxed_in": "r²SCAN", "starting_structure": "a calculated one from the Materials Project"}, "values": {"host_band_gap_eV": 1.76, "stable_charges": [1, -1], "transition_levels": [{"charges": "+1/-1", "above_valence_band_eV": 1.21, "below_conduction_band_eV": 0.55}]}, "ground_state": {"method": "r²SCAN", "program": "our DFT code", "energy_above_hull_meV_per_atom": 0, "magnetic_order": "none"}, "notes_on_the_results": {"notes": ["As the Fermi level rises through the gap, the defect's charge goes from +1 to −1. (+1/−1) lies 1.21 eV above the valence-band top and 0.55 eV below the conduction-band bottom. It takes more than one electron at once (negative U), and there the charge 0 lies 0.53 eV higher by a hydrogen-like estimate.", "Counting from the valence-band top, the study from r²SCAN's energies, in HSE06's gap of 1.7 eV, has (+1/−1) at 1.14 eV. That puts (+1/−1) 0.60 eV below HSE06's conduction-band bottom.", "At a charge of +1, its 6 nearest Hg (at first 3.04 to 3.45 Å away) move about 0.1 Å outwards. At a charge of −1, one Hg atom nearby moves 2.5 Å, into the empty site, and then has 5 Hg at 3.17 to 3.68 Å and 6 P at 3.20 to 3.82 Å.", "At a charge of +1 at least one starting structure didn't settle, or rearranged the whole cell, and is left out.", "At a charge of −1 it has in effect become Hg on Cl's site beside a vacancy of Hg. No barrier to that change was calculated, so a plain vacancy may persist, with other levels. Only the nearest neighbours are listed, so longer bonds may be left out."]}, "run_times": {"this_property": ["Our DFT code, r²SCAN DFPT permittivity and Born charges with their ground state (12 atoms, 60 k-points, further k-points of its own for the field's response): 44 s on 16 vCPUs (AMD EPYC).", "Our DFT code, RPA@r²SCAN dielectric matrix at one q-point with its ground state (12 atoms, 2 k-points, 1,117 empty bands, 150 eV screening cutoff): 20 s on 16 vCPUs (AMD EPYC).", "Our DFT code, DD-RSH-CAM single point (12 atoms, 63 k-points): 3.3 min on 16 vCPUs (Intel Xeon).", "Our DFT code, DD-RSH-CAM's screened stand-in single point with band energies (12 atoms, 63 k-points, bands at 3 k-points): 2.8 min on 16 vCPUs (AMD EPYC).", "Our DFT code, r²SCAN single point (12 atoms, 36 k-points): 8 s on 4 vCPUs (AMD EPYC).", "Our DFT code, r²SCAN single point (12 atoms, 192 k-points): 7 s on 16 vCPUs (AMD EPYC).", "Our DFT code, HSE06 single point with band energies (12 atoms, 63 k-points, bands at 3 k-points): 2.4 min on 16 vCPUs (AMD EPYC).", "Our DFT code, r²SCAN single point with band energies (12 atoms, 75 k-points, bands at 4 k-points): 11 s on 4 vCPUs (AMD EPYC).", "Our DFT code, r²SCAN DFPT Γ-point phonons, permittivity and Born charges with their ground state (12 atoms, 60 k-points, further k-points of its own for the field's response): 69 s on 16 vCPUs (Intel Xeon).", "pydefect, finite-size charge corrections, 16 runs: 2 to 3 s each on 4 vCPUs, summing to 36 s.", "Its runs, timed or not, include those on the perfect crystal, and the semilocal search for the defect's structures."]}}